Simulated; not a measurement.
{"formula": "TaNbCo4", "space_group": "F-43m", "property": "electric field gradients and quadrupole couplings", "method": {"name": "r²SCAN", "program": "dft", "known_error": "In our tests on 74 crystals, none a known magnet or with a U, 83 quadrupole couplings lay typically 10% from the measured ones, but small ones can be far off, and in four salts with nearly degenerate d orbitals Fe's Mössbauer splittings were mostly 1.6 to 3 times too large."}, "notes": ["The gradients are for atoms at rest. Vzz is the tensor's principal value of largest size. A coupling is the size of eQVzz/h, for the isotope's tabulated quadrupole moment Q (Stone, IAEA, INDC(NDS)-0833, 2021).", "Spin–orbit coupling is left out, which can move the gradients at and beside Ta. In our tests it moved some heavy elements' by next to nothing, and Bi's in Bi₂Se₃ by over half.", "The gradients are those of the magnetic state, whose order, uneven filling of the orbitals or slight distortion can give a site a gradient or an asymmetry that the structure's symmetry forbids. Where it makes a site's atoms differ, the largest is given. An NQR line leaves out the hyperfine field of that order, which would split it.", "The remaining notes are on the crystal's structure and ground state.", "r²SCAN puts the magnetic metals Cr, Fe and Co too low in energy beside many of their compounds, so one that has been made can seem unstable, most of all where that element is among its competing phases.", "r²SCAN can give a metal moments that are too large, or that the real one lacks, and can choose the wrong order."], "structure": {"cell": {"a": 6.766}, "sites": [["Ta", "4a", 0, 0, 0], ["Nb", "4c", 0.25, 0.25, 0.25], ["Co", "16e", 0.625, 0.625, 0.625]], "relaxed_in": "r²SCAN", "starting_structure": "a calculated one from the Alexandria database"}, "values": {"sites": {"Ta": {"Vzz_1e21_V_per_m2": 0.0}, "Nb": {"Vzz_1e21_V_per_m2": 0.0}, "Co": {"Vzz_1e21_V_per_m2": -3.76, "asymmetry": 0.0, "Vzz_axis": "along ⟨111⟩", "isotope": "59Co", "quadrupole_coupling_size_MHz": 38.2, "highest_NQR_line_MHz": 8.18}}}, "ground_state": {"method": "r²SCAN", "program": "dft", "energy_above_hull_meV_per_atom": 24, "magnetic_order": "ferromagnetic"}, "notes_on_the_results": {"notes": ["Among the atoms of Co, Vzz lies along 4 different directions.", "By Löwdin's projections, Co's d orbitals hold 7.75 electrons, and dxy + dx²−y² − (dxz + dyz)/2 − dz² is −0.03, with z along the axis of Vzz. These counts move charge from anions to cations, so they compare only between sites with like neighbours, and to about 0.03 electron. A positive imbalance makes Vzz more positive, but uneven p orbitals, which aren't counted, often outweigh it."]}, "run_times": {"this_property": ["r²SCAN single point with electric field gradients, 2 runs (6 atoms, spin-polarised): 86 s (13×13×13 k-mesh) and 2.4 min (17×17×17 k-mesh) on 4 vCPUs (AMD EPYC).", "r²SCAN single point (6 atoms, 11×11×11 k-mesh, spin-polarised): 54 s on 4 vCPUs (AMD EPYC).", "Together these used 19 vCPU-minutes."]}}